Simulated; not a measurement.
{"formula": "SrAu4Ge2", "space_group": "C2/m", "property": "plasma frequency and Fermi velocity", "method": {"name": "r²SCAN", "program": "The DFT code and BoltzTraP2 26.3.1", "known_error": "In our tests on 28 metals, its plasma frequencies missed the measured ones by 13% in the median and were mostly too high, most of all in the magnets Fe and FeSn, at 1.7 and 2.6 times the measured."}, "notes": ["BoltzTraP2 interpolated the bands from 397 irreducible k-points. The sums over the Fermi surface are at 300 K, without spin–orbit coupling. The plasma frequency is Drude's, unscreened. All electrons are taken to have one mean free path λ, which isn't calculated. Correlations that make electrons heavier are left out."], "structure": {"cell": {"a": 7.334, "b": 6.252, "c": 6.827, "beta": 105.66}, "sites": [["Sr", "2a", 0, 0, 0], ["Au", "8j", 0.1657, 0.2377, 0.6659], ["Ge", "4i", 0.4599, 0, 0.7999]], "relaxed_in": "r²SCAN", "starting_structure": "a calculated one from the Alexandria database"}, "values": {"plasma_frequency_eV": 4.06, "rms_fermi_velocity_1e5_m_per_s": 8.25, "resistivity_times_mean_free_path_1e-16_ohm_m2": 25.8, "lowest_plasma_frequency_eV": 2.96, "highest_plasma_frequency_eV": 4.75, "resistivity_times_mean_free_path_along_best_axis_1e-16_ohm_m2": 19.9, "resistivity_times_mean_free_path_along_worst_axis_1e-16_ohm_m2": 45.3}, "ground_state": {"method": "r²SCAN", "program": "dft", "energy_above_hull_meV_per_atom": 36, "magnetic_order": "none"}, "notes_on_the_results": {"notes": ["The plasma frequency is 4.75 eV at 7° from a, 4.25 along b and 2.96 at 7° from the normal to the ab plane, with a root mean square of 4.06. On their own k-mesh, these sums have 0.20 states per eV and atom at the Fermi level.", "The resistivity times λ is 19.9 × 10⁻¹⁶ Ω m² at 6° from a, 22.8 along b and 45.3 at 6° from the normal to the ab plane, with a harmonic mean of 25.8."]}, "run_times": {"this_property": ["r²SCAN single point with band energies, 3 runs (7 atoms, 320 k-points): from 11 s (bands at 150 k-points) to 12 s (bands at 320 k-points) on 16 vCPUs (AMD EPYC), summing to 34 s.", "BoltzTraP2, band interpolation and Boltzmann transport, 2 runs (7 atoms, 4 bands): 9 s (150 irreducible k-points) and 9 s (397 irreducible k-points) on 4 vCPUs (AMD EPYC).", "Together these used 10 vCPU-minutes."]}}